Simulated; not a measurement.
{"film": "amorphous In–Ga–Zn oxide (In:Ga:Zn = 2:2:1)", "defect": "one added H", "series": "Added H atoms in amorphous In–Ga–Zn oxide (In:Ga:Zn = 2:2:1), from site to site", "method": "Plane-wave PAW DFT in our DFT code, at the one k-point (¼, ¼, ¼) and at the film's own fixed lattice. r²SCAN found the structures, with the middle of a smooth cutoff at 330 eV in the searches and then at 540 eV. HSE06, DD-PBE0 and HISS are single points at those structures, at 510 eV. DD-PBE0 has 1/ε∞ = 0.278 of exact exchange, by the film's calculated ε∞, and HISS is a double range-separated hybrid. An even number of electrons was relaxed without spin, and then tested for a lower magnetic state in r²SCAN, but in the hybrids only at saddles with a narrow gap. \"HSE06, relaxed\" is no single point, but has each structure converged again in HSE06. At each charge DFT relaxed starting structures about the site, and for a full shell that stayed there a learned potential proposed more. The lowest form at the site was taken, which needn't be the lowest in the cell. Where hops were searched, it then settled, step by step, into any lower minimum that it reaches with its electrons kept, either over less than 0.2 eV or, if that minimum is no hop away, by a way no higher than its lowest hop. Values are for the settled form unless they say otherwise. H was searched throughout one sphere, of radius 3.5 Å about an O, so its forms lie at different places. At +1 it's a hydroxyl. At −1 it was searched as H⁻ on metal, and separately as a hydroxyl beside two electrons that metals trap within 4.2 Å of the H, and a level takes the lower of those in each method unless it says otherwise. That second search mostly began by drawing two metals together as the O between them made way. It had no learned potential, hops or settling, so how fast its form arises is unknown, and charge 0 wasn't started from it. A formation energy has the Fermi level at the conduction edge, counts O from ½O₂ and H from ½H₂ at rest, and has Kumagai and Oba's correction for a charge's images. A level (q/q′) is the Fermi level at which those charges tie. Levels are counted from the same method's conduction edge in the perfect cell, with its atoms at rest, so a negative one is in the gap and a positive one in the band. That edge is at Γ, from a 2×2×2 mesh. Electrons that spread over more than a quarter of the atoms are the band's, and give no value. Atoms' shares and charges, lengths and harmonic wavenumbers are r²SCAN's. A free energy adds the ideal gas and three modes for each atom that comes or goes, and no other change in the film's vibrations or edges. To see whether the glass itself had relaxed, each full shell's form was undone, with any missing O put back in the best of up to 25 holes. A form one hop away wasn't, and may include such a gain. It's the end of one of the lowest few hops, and others may end lower. In, Ga and Zn count as bonded to O within 2.65, 2.35 and 2.5 Å, and to H within 2.45, 2.2 and 2.25. A bond to O is broken or made if it passes that by 0.15 Å on both sides. Coordinates are in Å from the O, the vacant site, the H or the middle of two H.", "film's_making": "The film is modelled by 8 cubic, periodic and stoichiometric cells of 168 atoms, with no surface and no hydrogen of their own. A learned potential cooled each from a melt, at 10 K/ps from 1,900 to 700 K, at no pressure. r²SCAN relaxed the cells to zero pressure, though a cube keeps a shear stress of about 1 GPa, and aged them: it put a vacancy (neutral, and +2) or a proton at each O, or a hydride beside each metal atom, relaxed, undid that and relaxed again, and kept any form that was over 0.04 eV lower with no O–O or metal–metal bond. A wider search can still find lower ones. A sputtered or ALD film isn't made so, and its structure may differ.", "known_errors": "At 34 sites r²SCAN's search was repeated with twice the effort and another seed. Of their 60 forms, 49 kept their energy within 0.05 eV. Seven came out lower, by up to 0.4 eV (about 30% of r²SCAN's gap), and four higher, by up to 0.75. Forms in five compositions were relaxed again in cells eight times as large, in r²SCAN at the lower cutoff and with no new search. Some bare vacancies then gave their electrons to the band, and fell by 0.4 to 1.5 eV (30% of r²SCAN's gap or more), so the small cell can hold forms that a film wouldn't. They were all three neutral ones whose filled level lay within 0.3 eV of the conduction edge, three of 13 from there to 0.7, and seven of nine at +1 within 0.6, but none of 13 deeper forms. With electrons kept at the defect, 39 levels moved by 0.05 eV (root mean square; 4% of that gap), and 81 formation energies by 0.06, but 20 others, in which more than five atoms move over 0.5 Å, by 0.18 (15%). At the same structures, 16 r²SCAN levels differed in VASP by 0.04 eV, and 40 formation energies by 0.07 (root mean squares; 3 and 5% of the gap). From each method's conduction edge, 29 levels lay on average 0.57 eV higher in r²SCAN than in the RPA with G₀W₀'s edge, and 0.40 higher in HSE06 (19 and 14% of G₀W₀'s gap). DD-PBE0's and HISS's differed from the RPA's by 2 and 5% of it (root mean squares), though their gaps are 17% wider. Those tests were made before the hydroxyl was searched at −1. With about twice the starts its energy stayed within 0.05 eV at 17 of 24 sites, fell at six, by up to 0.3 eV (about 25% of r²SCAN's gap), and rose at one, by 0.4. A site then also starts from the whole cell's other minima, which lowered about one in eight, by a median of 0.3 eV and up to 1.2. Others may be missed by as much. In cells eight times as large, 20 forms with two electrons trapped beside one H were relaxed again too. Five of the nine whose filled level lay over r²SCAN's conduction edge or within 0.3 eV of it gave them to the band, but none of 11 deeper ones. With their electrons kept, their levels moved by 0.05 eV (root mean square; 3% of r²SCAN's gap). With the hydroxyl, 13 r²SCAN levels differed in VASP by 0.02 eV (2% of the gap), and 11 lay on average 0.57 eV over the RPA's, HSE06's 0.36 over, DD-PBE0's 0.04 under and HISS's 0.06 over (19, 12, 1 and 2% of G₀W₀'s gap). The correction for images puts its whole charge at the H, which by a model of two point charges lowers its level by about 0.02 eV.", "lab_check": "We found no measured thermodynamic level or formation energy of this defect in an amorphous film, so those and their trends with composition are unchecked. r²SCAN and HSE06 make H a shallow donor in crystalline ZnO, In₂O₃ and β-Ga₂O₃, as H or muonium is observed to be, while DD-PBE0 and HISS put its (+1/−1) level 0.3 eV under β-Ga₂O₃'s conduction edge. In dense amorphous InGaZnO₄ each method makes the lowest H⁺ stabler than the lowest H⁻ up to the conduction edge, in all eight cells, and in HSE06 no neutral atom was stable at any of 58 sites, as measured carriers and muons imply. A hydroxyl beside two trapped electrons, which was searched after that check, is stabler than the cell's lowest H⁺ at the edge in one of them in DD-PBE0 and HISS, and in none in r²SCAN or HSE06. With no bar set, H⁻'s filled level there (at the 50 or so sites where it stood out from the valence band) was on average 27% shallower in HSE06 than a measured state that grows with H but may be OH's, and 3 to 6% deeper in HISS and DD-PBE0. Five of hydrogen's harmonic wavenumbers in crystalline ZnO and In₂O₃ were 5.3% from measured ones in r²SCAN (root mean square, with the stretches' anharmonicity taken out), which just misses our bar of 5%. HSE06's gap of amorphous InGaZnO₄ is 21% under measured ones, and DD-PBE0's and HISS's are 8 to 9% over.", "cell": {"atoms": "In28 Ga28 Zn14 O98", "side_Å": 12.92, "film's_density_g/cm³": 5.88}, "site": "cell 1, site 86, an O that was chosen at random, apart from its cell's others", "cell's_gap_eV": {"r²SCAN": 1.49, "HSE06": 2.59, "DD-PBE0": 3.56, "HISS": 3.53, "HSE06, relaxed": 2.65}, "calculated_static_permittivity_in_the_correction": 12.5, "charges": [{"charge": "+1", "starting_structures": "54, of which 11 went to another place or bonding", "hydrogen_is": "a hydroxyl", "hydrogen": [{"nearest_O_Å": 0.986, "next_O_Å": 1.78, "between_those_O_Å": 2.75, "nearest_O's_metals": "In at 2.23 Å (6 O), In at 2.24 Å (5 O)", "Bader_charge_e": 0.61}], "from_the_chosen_site_Å": 4.7, "film's_change": {"furthest_move": "Zn by 1.97 Å", "move_over_0.5_Å": "1 Zn, 4 O and 1 In", "bonds_broken": "2 In–O, 1 Ga–O and 2 Zn–O", "bonds_made": "1 In–O and 2 Zn–O"}, "atoms_within_3.5_Å_xyz": "H 0.00 0.00 0.00; O -0.52 -0.05 -0.84; O 0.83 -0.21 1.56; O -0.16 -2.63 0.22; In 0.15 -1.93 -1.82; Zn -1.96 -1.95 0.74; In -0.55 1.70 -2.25; O 2.82 -0.36 -0.51; Zn 0.20 1.10 2.78; O -2.89 -0.39 1.15; In 2.76 0.60 1.35; In 1.18 -2.32 1.79; O 1.06 -0.42 -3.00; O -0.77 3.10 -0.72; O -1.63 1.95 2.38", "H's_wavenumbers_cm⁻¹": [3307, 1090, 873], "formation_energy_eV": {"r²SCAN": -1.23, "HSE06": -0.99, "DD-PBE0": -0.59, "HISS": -0.67, "HSE06, relaxed": -0.98}, "of_which_the_images'_correction_in_r²SCAN_eV": 0.07}, {"charge": "0", "searched_without": "any start from the hydroxyl beside trapped electrons, which with one electron may be a form too, and the lowest", "starting_structures": "2, of which 2 gave electrons to the conduction band", "no_form": "r²SCAN found none here, and the hybrids weren't tried."}, {"charge": "−1", "searched_as": "H⁻ on metal", "starting_structures": "45, of which 5 went to another place or bonding and 8 gave electrons to the conduction band", "hydrogen_is": "H on metal", "hydrogen": [{"nearest_O_Å": 2.515, "its_metals": "In at 1.84 Å (5 O), In at 1.90 Å (5 O)", "Bader_charge_e": -0.42}], "from_the_chosen_site_Å": 2.03, "film's_change": {"furthest_move": "O by 0.70 Å", "move_over_0.5_Å": "2 O", "bonds_broken": "1 In–O", "bonds_made": "1 In–O"}, "atoms_within_3.5_Å_xyz": "H 0.00 0.00 0.00; In -1.59 0.83 -0.41; In 0.72 -0.61 1.65; O 1.48 1.54 1.33; O -0.39 1.05 -2.30; O -1.17 -0.19 2.33; O -2.28 -1.22 -0.41; O 2.23 -0.08 -1.39; Ga 0.80 -0.28 -2.54; O 1.63 -2.20 0.49; O -0.04 -1.95 -2.37; O -1.20 2.81 0.53; Ga 0.59 3.04 0.65; O 1.56 2.90 -0.94; In 3.04 1.57 -0.27; Ga 3.10 -1.51 -0.56", "H's_wavenumbers_cm⁻¹": [1566, 1016, 650], "highest_filled_Kohn–Sham_level_with_over_8%_on_H,_where_near_or_over_the_valence_edge_eV": {"r²SCAN": -1.0, "HSE06": -1.86, "DD-PBE0": -2.78, "HISS": -2.63, "HSE06, relaxed": -2.06}, "formation_energy_eV": {"r²SCAN": 1.35, "HSE06": 1.2, "DD-PBE0": 0.78, "HISS": 0.81, "HSE06, relaxed": 1.13}, "of_which_the_images'_correction_in_r²SCAN_eV": 0.13, "to_add_for_a_free_energy_eV": {"for its H, against 0.05 bar of H₂": {"100 °C": 0.32}}}, {"charge": "−1", "searched_as": "a hydroxyl beside two trapped electrons", "starting_structures": "98, of which 49 gave electrons to the conduction band, 6 trapped their charge elsewhere in the film and 6 went to another place or bonding", "hydrogen_is": "a hydroxyl", "hydrogen": [{"nearest_O_Å": 0.991, "next_O_Å": 1.67, "between_those_O_Å": 2.64, "nearest_O's_metals": "In at 2.08 Å (5 O), In at 2.13 Å (6 O)", "Bader_charge_e": 0.6}], "trapped_electrons": {"of_the_highest_filled_level": "In with 4 O has 19% (and gains 0.56 e), In with 4 O has 18% (and gains 0.52 e)", "closest_of_those_metals": "In–In at 2.85 Å, against 3.55 in the perfect film"}, "from_the_chosen_site_Å": 2.73, "film's_change": {"furthest_move": "O by 1.76 Å", "move_over_0.5_Å": "6 O, 1 Zn and 1 In", "bonds_broken": "4 In–O and 1 Zn–O", "bonds_made": "3 In–O and 1 Zn–O"}, "atoms_within_3.5_Å_xyz": "H 0.00 0.00 0.00; O -0.29 0.56 0.76; O 0.18 -0.79 -1.46; Ga 1.16 0.77 -1.93; In -1.27 2.22 -0.03; O 1.96 -1.19 1.15; In -1.98 -1.47 -0.90; In 1.09 0.36 2.37; O 0.03 2.18 -1.73; O 2.53 0.94 -0.72; In 1.21 -2.49 -0.71; O -0.84 -3.18 -0.20; Ga 3.41 -0.51 0.09", "H's_wavenumbers_cm⁻¹": [3142, 1150, 950], "trapped_electrons'_Kohn–Sham_level_eV": {"r²SCAN": -0.29, "HSE06": -0.87, "DD-PBE0": -1.73, "HISS": -1.38, "HSE06, relaxed": -0.92}, "formation_energy_eV": {"r²SCAN": 0.76, "HSE06": 0.48, "DD-PBE0": 0.05, "HISS": 0.05, "HSE06, relaxed": 0.44}, "of_which_the_images'_correction_in_r²SCAN_eV": 0.11, "relaxed_at_+1,_in_r²SCAN_at_the_lower_cutoff": {"over_the_form_given_at_+1_eV": 0.36, "film's_furthest_atom_from_its_first_place_Å": 1.87}}], "level_(+1/−1)_from_the_conduction_edge_eV": {"r²SCAN": 1.0, "HSE06": 0.74, "DD-PBE0": 0.32, "HISS": 0.36, "HSE06, relaxed": 0.71}, "that_level_with_each_form_at_−1_eV": {"searched as H⁻ on metal": {"r²SCAN": 1.29, "HSE06": 1.1, "DD-PBE0": 0.69, "HISS": 0.74, "HSE06, relaxed": 1.05}, "searched as a hydroxyl beside two trapped electrons": {"r²SCAN": 1.0, "HSE06": 0.74, "DD-PBE0": 0.32, "HISS": 0.36, "HSE06, relaxed": 0.71}}, "stable_charge_at_the_conduction_edge,_before_any_hop": {"r²SCAN": "+1", "HSE06": "+1", "DD-PBE0": "+1", "HISS": "+1", "HSE06, relaxed": "+1"}, "those_methods_agree_on_it": true, "notes": ["At charge +1, it settled outside the places or the bonding that were searched, and the values are for where it went.", "At charge +1, the film doesn't go back once the defect is undone, but in r²SCAN stays 0.84 eV over where it began.", "In the second form at −1, in r²SCAN, the highest filled level lies over the conduction edge or within 0.3 eV of it, so in a larger cell the band may take its electrons."], "note_on_the_runs": "A run of rough relaxations has up to four, with the time of all and the steps of the longest.", "run_times": ["rough r²SCAN relaxations of a search, in our DFT code, 31 runs (168 to 169 atoms): 46 to 479 s each on 8 vCPUs (AMD EPYC, Intel Xeon).", "relaxations with a learned potential, and not DFT, 2 runs (169 atoms): 7 to 8 s each on one shared H100.", "rough r²SCAN relaxations of a search, in our DFT code, 30 runs (168 to 169 atoms): 125 to 3,183 s each on 4 vCPUs (AMD EPYC, AMD EPYC 9755, Intel Xeon).", "r²SCAN relaxation and single point, in our DFT code, 5 runs (168 to 169 atoms): 173 to 482 s each on 8 vCPUs (AMD EPYC, Intel Xeon).", "single points in HSE06, DD-PBE0, HISS, with the search for lower states, in our DFT code, 2 runs (169 atoms): 41 to 42 s each on one H100.", "HSE06 relaxation and single point, in our DFT code, 2 runs (169 atoms): 25 to 29 s each on one H100.", "r²SCAN force constants by finite differences, in our DFT code, 3 runs (169 atoms): 211 to 578 s each on 8 vCPUs (AMD EPYC, Intel Xeon).", "single points in HSE06, DD-PBE0, HISS, with the search for lower states, in our DFT code, 2 runs (168 to 169 atoms): 38 to 48 s each on one H200.", "HSE06 relaxation and single point, in our DFT code, 2 runs (168 to 169 atoms): 25 s each on one H200.", "the molecule H₂ in each method, in our DFT code (2 atoms): 50 s on one H200.", "rough r²SCAN relaxations of a search, in our DFT code (168 atoms): 8 s on one H200.", "r²SCAN relaxation and single point, in our DFT code (168 atoms): 14 s on one H100.", "single points in r²SCAN, HSE06, DD-PBE0, HISS, with the search for lower states, in our DFT code (168 atoms): 119 s on one H200.", "single points in HSE06, with the search for lower states, in our DFT code (168 atoms): 37 s on one H200."]}